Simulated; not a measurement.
{"property": "capture of carriers at a defect's level", "host": "rutile SnO₂", "formula": "SnO2", "space_group": "P4_2/mnm", "defect": "Rh on a site of Sn", "symbol": "Rh_Sn", "level": "(0/-1)", "series": ["Capture at the levels of Rh_Sn in rutile SnO₂", "Capture at the (0/-1) level of Rh_Sn in rutile SnO₂, alone and with a neighbouring defect", "Capture at the (0/-1) level of defects on a site of Sn in rutile SnO₂", "Capture at the (0/-1) level of Rh on a cation's site, in several hosts"], "method": "Every value is calculated by DFT, and not measured, in our plane-wave PAW DFT code. Each is under its method's name: the screened hybrid HSE06; DD-r²SCAN, which is r²SCAN with a share of 1/ε∞ = 0.243 of unscreened exact exchange; the middle-range hybrid HISS; or plain r²SCAN, whose gap is too narrow. The cell has 120 sites, on r²SCAN's lattice, with one mean-value k-point and smooth cutoffs centred on 510 eV (HSE06 and HISS) and 540 eV (DD-r²SCAN and r²SCAN). Each charge's start came from a search of many sites, shapes and spins in r²SCAN and HSE06. HSE06 relaxed those starts. To find two states that a downhill path joins, one charge's structure is then given the other charge and relaxed. Each method relaxed both states at those spins, and followed each along the line through the minima, with closed shells kept unpolarised. Lower electronic states were searched for at both minima's structures, and not at the other points. The points take a looser SCF tolerance than the default, which moved a test's energy by under 0.2 meV. Where the carrier leaves its orbital on the defect, the difference of the two curves is extended as a straight line. Levels have Kumagai and Oba's correction (Phys. Rev. B 89, 195205), and count from that method's own band edges. The ions beyond the cell are added, as a second vibration that a point charge displaces, to the relaxation energies, Huang–Rhys factors, light, barriers and cross-sections. Cross-sections follow Alkauskas, Yan and Van de Walle (Phys. Rev. B 90, 075202), on each method's anharmonic curves. All take HSE06's electron–phonon coupling with the bands within 26 meV of the edge, uncorrected for the cell's charge, and a point charge's Sommerfeld factor at HSE06's harmonic mean mass. That analysis is by our own code. There is no spin–orbit coupling, dispersion term, vibrational entropy or narrowing of the gap by vibrations.", "lab_check": {"result": "This kind missed most of the marks that were set before it was compared with measurements. Only its levels passed. The figures are HSE06's, mostly for Si, Ge and GaN, and no gate oxide or silicon nitride was checked.", "levels": "Passed in HSE06 and DD-r²SCAN, and missed in the other two. 55 of 57 were found, and missed by 0.13 eV on average (10% of the gap), and by up to 0.67. DD-r²SCAN's missed by 0.13, HISS's by 0.18 and r²SCAN's by 0.28. Differences within a host missed by 0.14 eV, which is 90% of their mean size, though those over 0.2 eV had the right sign in 93% of pairs. The only three in oxides (Ga₂O₃ and ZnO) were all about 0.4 eV too shallow (34 to 71% of their depth). HSE06's gaps of GaN and AlN are 8% too narrow, and the other hybrids' 5 to 16% too wide. Oxides' gaps may be further off.", "relaxation_energies": "Missed. 20 were too large by 0.17 eV on average (53% of the measured mean), as an offset and not a factor, and the other hybrids' were larger still. In GaN about 0.07 eV of that comes from how the measured ones are defined. Changes within a host were good to 28%, and those over 0.1 eV had the right sign in 96% of pairs. Ten phonon energies were 37% too low, largely as they leave out the ions beyond the cell.", "light": "Missed. All 16 energies were too low, by 0.45 eV on average (17%; DD-r²SCAN's missed by 12% and HISS's by 11%) and by up to 1.3 in ZnO, though changes over 0.2 eV within a host all had the right sign. Ten widths in GaN were within 11% on average, but their order was unreliable.", "cross_sections": "Missed badly. 30 of 44 got a value. The 16 that release under three times their relaxation energy were off by a median factor of 10, and by up to 10⁵. The other 14 were off by a median factor of about 6,000, and by up to 10¹⁰ or more, nearly all too low, as were all 7 at attractive centres.", "barriers": "Missed. The cross-sections' own had a value for only 11, which missed by 0.02 eV on average, or as much as their size. Of the 16 classical barriers on the curves, 8 were under 0.1 eV, and the rest were 0.12 to 2.3 eV. So a high barrier or a small cross-section here doesn't show that the real capture is slow."}, "known_error": "A random sample, of 69 levels of 25 defects, was repeated in HSE06 in a cell about twice as large, at one k-point. In gaps over 2 eV the levels moved by 0.3% of the gap on average, the relaxation energies by 1.5% of their mean and the barriers by 5% of theirs. In narrower gaps those were 1.3%, 7% and 27%, the last mostly in a few cases. Cross-sections typically moved under twofold, but at worst by over 10⁵ (in Ge). By the later, fuller set of those repeats, about one in nine distances between the minima, and one in seven Huang–Rhys factors, moved by 10% or more. Searching 26 crossings in all coordinates changed their barriers by about 20% of their mean, and lowered 5 by over 0.1 eV. In a small cell, VASP's HSE06 repeated 172 sums of the two relaxation energies to 0.3% of their mean in the wider gaps, and to 0.5% in the narrower. In one more it ended in another electronic state, and was 55% higher. A barrier that rests on an extended curve is rough. Searching 47 defects again, with three times the random moves, found a state that was over 0.1 eV lower at 5 of their 154 stable charges (3%), all in oxides.", "definitions": "Q is the mass-weighted distance along the straight line from the higher charge's minimum (x = 0) to the lower's (x = 1). A charge's relaxation energy is its energy at the other's structure above its own minimum. Its phonon energy is from the cell's curvature along Q about that minimum, and its Huang–Rhys factor counts the phonons in its relaxation. A barrier on the curves is the least classical energy at which the two states meet, with the carrier at its band's edge. Tunnelling or a crossing off the line can make a real activation energy far lower, and a repulsive centre's field adds to it. Marcus's is (released − λ)²/4λ, for the mean relaxation energy λ, where the two are within twofold. A capture is inverted if it releases more than the final charge's relaxation energy. Light's energies are vertical ones, between the level and that band's edge. They're given where they lie in the gap and both charges keep the carrier on the defect, and don't show that it glows. A width is at half height, for a Gaussian. It takes one vibration along the line for all those in the cell, and so is narrower than they would give wherever soft and stiff ones both take part. A cross-section is for direct capture by many phonons alone, into one final structure, and is the coefficient over √(3kT/m), with the density-of-states mass. It leaves out capture through excited or hydrogen-like states, other vibrations, Auger capture and light, so a real one can be far larger. The carrier is taken to be in its band, though many oxides trap holes by themselves. A host's atom between the sites, with an empty site beside it, has sometimes just swung aside by about 1 Å, with its bonds whole. A small v is a vacancy.", "band_gap_eV": {"HSE06": 2.86, "DD-r²SCAN": 3.99, "HISS": 4.05, "r²SCAN": 1.78}, "level_above_valence_band_eV": {"HSE06": 2.19, "DD-r²SCAN": 2.65, "HISS": 2.51, "r²SCAN": 1.65}, "distance_between_the_minima_u½Å": {"HSE06": 0.99, "DD-r²SCAN": 0.99, "HISS": 1.01, "r²SCAN": 0.96}, "longest_move_of_an_atom_Å": {"HSE06": 0.07, "DD-r²SCAN": 0.08, "HISS": 0.08, "r²SCAN": 0.06}, "part_of_each_relaxation_energy_from_ions_beyond_the_cell_eV": 0.28, "states": [{"charge": 0, "net_spin_μB": 1, "structure_in_HSE06": "One Rh lies on a 6-fold site of Sn, with 6 O at 1.97 to 2.01 Å.", "relaxation_energy_eV": {"HSE06": 0.68, "DD-r²SCAN": 0.72, "HISS": 0.76, "r²SCAN": 0.62}, "phonon_energy_meV": {"HSE06": 59, "DD-r²SCAN": 61, "HISS": 63, "r²SCAN": 55}, "Huang_Rhys_factor": {"HSE06": 10.0, "DD-r²SCAN": 11.0, "HISS": 11.0, "r²SCAN": 9.6}}, {"charge": -1, "net_spin_μB": 0, "structure_in_HSE06": "One Rh lies on a 6-fold site of Sn, with 6 O at 2.04 to 2.05 Å.", "relaxation_energy_eV": {"HSE06": 0.7, "DD-r²SCAN": 0.73, "HISS": 0.78, "r²SCAN": 0.62}, "phonon_energy_meV": {"HSE06": 60, "DD-r²SCAN": 62, "HISS": 64, "r²SCAN": 56}, "Huang_Rhys_factor": {"HSE06": 11.0, "DD-r²SCAN": 11.0, "HISS": 11.0, "r²SCAN": 9.7}}], "electron_capture": {"reaction": "Rh_Sn(0) + e⁻ → Rh_Sn(-1)", "centre": "neutral", "energy_released_eV": {"HSE06": 0.67, "DD-r²SCAN": 1.34, "HISS": 1.54, "r²SCAN": 0.13}, "barrier_on_the_curves_eV": {"HSE06": 0.0}, "Marcus's_barrier_eV": {"HSE06": 0.0, "DD-r²SCAN": 0.13, "HISS": 0.19, "r²SCAN": 0.1}, "emitted_light_eV": {"DD-r²SCAN": 0.61, "HISS": 0.76}, "its_width_at_0_K_eV": {"HISS": 0.55}, "absorbed_light_that_frees_the_carrier_eV": {"HSE06": 1.36, "DD-r²SCAN": 2.06, "HISS": 2.3, "r²SCAN": 0.74}, "doubts_on_the_cross_section": "The coupling along the line is very weak, as it is where symmetry forbids it, so other vibrations, or a band just past the edge, may carry the capture.", "direct_multiphonon_cross_section_at_300_K_cm²": {"HSE06": 5.8e-19, "DD-r²SCAN": 6.3e-20, "HISS": 2.2e-20, "r²SCAN": 1.4e-20}, "its_range_among_the_hybrids_in_decades": 1.4, "in_HSE06": {"coupling_eV_per_u½Å": 0.0008, "coupling_taken_at": "Rh_Sn(-1)", "Sommerfeld_factor_at_300_K": 1.0, "coefficient_at_300_K_cm³_per_s": 1.4e-11, "cross_section_cm²": {"150 K": 8.7e-19, "450 K": 4.3e-19}, "its_activation_energy_near_300_K_eV": -0.02}}, "hole_capture": {"reaction": "Rh_Sn(-1) + h⁺ → Rh_Sn(0)", "centre": "attractive", "energy_released_eV": {"HSE06": 2.19, "DD-r²SCAN": 2.65, "HISS": 2.51, "r²SCAN": 1.65}, "Marcus's_barrier_eV": {"HSE06": 0.81, "DD-r²SCAN": 1.28, "HISS": 0.99, "r²SCAN": 0.43}, "emitted_light_eV": {"HSE06": 1.5, "DD-r²SCAN": 1.93, "HISS": 1.75, "r²SCAN": 1.03}, "its_width_at_0_K_eV": {"HSE06": 0.5, "DD-r²SCAN": 0.52, "HISS": 0.53, "r²SCAN": 0.47}, "absorbed_light_that_frees_the_carrier_eV": {"DD-r²SCAN": 3.38, "HISS": 3.29}, "doubts_on_the_cross_section": "In HSE06 the capture releases over three times its relaxation energy, where one vibration gives far too little, and other routes usually take over. An attractive centre often captures much faster through its hydrogen-like states.", "direct_multiphonon_cross_section_at_300_K_cm²": {"HSE06": 1.8e-19, "DD-r²SCAN": 2.1e-22, "HISS": 1.1e-20, "r²SCAN": 7.4e-17}, "its_range_among_the_hybrids_in_decades": 2.9, "in_HSE06": {"coupling_eV_per_u½Å": 0.062, "coupling_taken_at": "Rh_Sn(0)", "Sommerfeld_factor_at_300_K": 17.0, "coefficient_at_300_K_cm³_per_s": 1.8e-12, "cross_section_cm²": {"150 K": 1.3e-19, "450 K": 5.8e-19}, "its_activation_energy_near_300_K_eV": 0.05}}, "agreement_between_methods": {"the_level_lies": {"in the gap's upper half": "HSE06, DD-r²SCAN, HISS and r²SCAN"}, "the_lower_barrier_on_the_curves_is": {"the electron's": "HSE06, DD-r²SCAN, HISS and r²SCAN"}, "the_electron's_capture_is": {"not inverted": "HSE06 and r²SCAN", "inverted": "DD-r²SCAN and HISS"}, "the_hole's_capture_is": {"inverted": "HSE06, DD-r²SCAN, HISS and r²SCAN"}, "range_of_λ_among_the_hybrids_as_percent_of_its_mean": 11}, "atoms_in_HSE06": {"orbital_that_takes_the_carrier": "By Löwdin's projections at x = 0.5 and one k-point, which can make like atoms differ, it has 68% on Rh1 (mostly d), 8% on O1 (mostly p) and 8% on O2 (mostly p), and 0% on the half of the atoms that is furthest from the defect.", "bonds_and_near_distances_that_change_most_Å_from_0_to_-1": ["O1–Rh1 1.972 → 2.045", "O2–Rh1 1.972 → 2.044", "Sn4–O1 2.101 → 2.039", "Sn3–O1 2.101 → 2.039", "Sn2–O2 2.100 → 2.039", "Sn1–O2 2.100 → 2.039"], "columns": "atom | place at x = 0, in Å from the defect's middle | move to x = 1, in Å | moments at x = 0 and 1, in μB | Bader charges likewise", "nearest_atoms": ["Rh1 | 0.00 0.00 0.00 | 0.00 0.00 0.00 | 0.70 0.00 | 1.79 1.51", "O1 | 1.40 1.39 0.00 | 0.05 0.05 0.00 | 0.09 0.00 | -1.15 -1.22", "O2 | -1.40 -1.39 0.00 | -0.05 -0.05 0.00 | 0.09 0.00 | -1.15 -1.22", "O3 | -0.90 0.90 -1.56 | -0.01 0.01 -0.04 | 0.02 0.00 | -1.18 -1.23", "O4 | 0.90 -0.90 1.56 | 0.01 -0.01 0.04 | 0.02 0.00 | -1.18 -1.23", "O5 | 0.90 -0.90 -1.56 | 0.01 -0.01 -0.04 | 0.02 0.00 | -1.18 -1.23", "O6 | -0.90 0.90 1.56 | -0.01 0.01 0.04 | 0.02 0.00 | -1.18 -1.23", "Sn1 | -2.36 -2.35 -1.60 | 0.00 0.01 0.01 | 0.00 0.00 | 2.62 2.62", "Sn2 | -2.36 -2.35 1.60 | 0.00 0.01 -0.01 | 0.00 0.00 | 2.62 2.62", "Sn3 | 2.36 2.35 1.60 | 0.00 -0.01 -0.01 | 0.00 0.00 | 2.62 2.62", "Sn4 | 2.36 2.35 -1.60 | 0.00 -0.01 0.01 | 0.00 0.00 | 2.62 2.62"]}, "curves_in_HSE06": {"columns": "x | Q in u½Å | the cell's energy in eV above its own minimum, of Rh_Sn(0) | of Rh_Sn(-1). Brackets mark a point that the curve leaves out, as one charge's electrons are changing their state there or before it, and a dash one that wasn't obtained.", "points": ["-2.48 | -2.44 | 2.609 | (4.777)", "-1.83 | -1.81 | 1.406 | (3.319)", "-1.21 | -1.19 | 0.604 | 2.032", "-0.59 | -0.58 | 0.141 | 1.050", "0.00 | 0.00 | 0.000 | 0.417", "0.25 | 0.25 | 0.025 | 0.235", "0.50 | 0.49 | 0.101 | 0.104", "0.75 | 0.74 | 0.227 | 0.026", "1.00 | 0.99 | 0.404 | 0.000", "1.58 | 1.56 | 1.004 | 0.141", "2.19 | 2.16 | 1.934 | 0.602", "2.81 | 2.78 | 3.186 | 1.403", "3.46 | 3.41 | (4.555) | 2.605"]}, "host_crystal": {"primitive_cell_Å": ["0.0000 0.0000 3.2007", "4.7596 0.0000 0.0000", "0.0000 4.7596 0.0000"], "supercell_matrix": [[-2, 2, -1], [2, -1, -2], [-2, -2, 1]], "nearest_image_Å": 12.4, "means_over_directions_in_r²SCAN": {"optical_permittivity": 4.12, "static_permittivity": 11.2, "mean_longitudinal_optical_phonon_meV": 79}, "masses_of_one_band_and_valley_in_HSE06": {"electron": {"density_of_states": 0.23, "harmonic_mean": 0.23}, "hole": {"density_of_states": 1.4, "harmonic_mean": 1.4}}}, "run_times": ["HSE06 relaxation and search for lower electronic states in our DFT code, 3 runs (120 atoms): 23 to 35 s each on one H100.", "HSE06 in our DFT code: both charges' relaxations, the points of both curves, and the searches for lower electronic states (120 atoms): 178 s on one H100.", "HSE06 relaxation of the perfect supercell, and band edges in the primitive cell, in our DFT code (120 atoms): 16 s on one H200.", "HSE06 electron–phonon couplings with the band edges in our DFT code (120 atoms): 96 s on one H100.", "DD-r²SCAN in our DFT code: both charges' relaxations, the points of both curves, and the searches for lower electronic states (120 atoms): 214 s on one H100.", "DD-r²SCAN relaxation of the perfect supercell, and band edges in the primitive cell, in our DFT code (120 atoms): 12 s on one H200.", "HISS in our DFT code: both charges' relaxations, the points of both curves, and the searches for lower electronic states (120 atoms): 217 s on one H100.", "HISS relaxation of the perfect supercell, and band edges in the primitive cell, in our DFT code (120 atoms): 22 s on one H200.", "r²SCAN in our DFT code: both charges' relaxations, the points of both curves, and the searches for lower electronic states (120 atoms): 799 s on 32 vCPUs (AMD EPYC 9755).", "r²SCAN relaxation of the perfect supercell, and band edges in the primitive cell, in our DFT code (120 atoms): 14 s on 32 vCPUs (Intel Xeon)."]}